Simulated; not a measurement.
{"formula": "Mg7Si4O14(OH)2", "space_group": "C2", "property": "relaxed structure and ground state", "method": {"name": "LDA", "program": "dft", "in_general": "The crystal is relaxed with density functional theory in a plane-wave PAW code, using LDA, the local density approximation, with spin. DFT starts from a learned potential's guess (PET-MAD or PET-OMat) where that lies near the starting structure, and from the starting structure too where the guess goes far. A few collinear magnetic orders are tried wherever a moment survives, and the relaxation keeps the starting symmetry unless such an order lowers it. All this is at 0 K, for perfectly ordered crystals, without zero-point energy, spin–orbit coupling, a Hubbard U or long-range dispersion forces.", "caveats": ["Its PAW files were made for PBE, and in tests two programs' LDA formation energies typically differed by 0.01 eV per atom, and by 0.02 in oxides.", "Real hydrous wadsleyite has its Mg vacancies mostly on one site, at random, with H on the O beside them. This is an ordered model of it."]}, "values": {"volume_Å3_per_atom": 9.0, "density_g_per_cm3": 3.44, "formation_energy_eV_per_atom": -2.954, "band_gap_eV": 4.68, "least_direct_gap_eV": 4.68, "magnetic_order": "none"}, "structure": {"cell": {"a": 10.08, "b": 11.483, "c": 5.614, "beta": 126.57}, "sites": [["Mg", "2a", 0, 0, 0], ["Mg", "2a", 0, 0.2654, 0], ["Mg", "2b", 0, -0.0086, 0.5], ["Mg", "4c", 0.2232, 0.6316, 0.9819], ["Mg", "4c", 0.2292, 0.3757, -0.0495], ["H", "4c", 0.0729, 0.1701, 0.421], ["Si", "4c", 0.1365, 0.5024, 0.3806], ["Si", "4c", 0.1333, 0.759, 0.3886], ["O", "4c", 0.0098, 0.3963, 0.2509], ["O", "4c", 0.0023, 0.8676, 0.2497], ["O", "4c", 0.0159, 0.128, 0.7639], ["O", "4c", 0.0322, 0.6304, 0.284], ["O", "4c", 0.2494, 0.5043, 0.258], ["O", "4c", 0.2516, 0.507, 0.745], ["O", "4c", 0.245, 0.7509, 0.2701], ["O", "4c", 0.247, 0.7574, 0.7517]], "relaxed_in": "LDA", "starting_structure": "a guess, made by putting two H in place of one Mg in eight in wadsleyite from the Crystallography Open Database", "before_relaxation": {"space_group": "C2", "cell": {"a": 10.033, "b": 11.438, "c": 5.7, "beta": 124.62}, "sites": [["Mg", "2a", 0, 0, 0], ["Mg", "2a", 0, 0.245, 0], ["Mg", "2b", 0, 0, 0.5], ["Mg", "4c", 0.2203, 0.6225, 0.9703], ["Mg", "4c", 0.25, 0.3725, 0], ["H", "4c", 0.0591, 0.1629, 0.3849], ["Si", "4c", 0.1331, 0.4923, 0.3831], ["Si", "4c", 0.1331, 0.7527, 0.3831], ["O", "4c", 0.0054, 0.3827, 0.2554], ["O", "4c", 0.0054, 0.8623, 0.2554], ["O", "4c", 0.0331, 0.1225, 0.7831], ["O", "4c", 0.0331, 0.6225, 0.2831], ["O", "4c", 0.2425, 0.4951, 0.2538], ["O", "4c", 0.2425, 0.4951, 0.7312], ["O", "4c", 0.2425, 0.7499, 0.2538], ["O", "4c", 0.2425, 0.7499, 0.7312]]}}, "notes_on_the_results": {"notes": ["Relaxed Mg₇Si₄O₁₄(OH)₂: space group C2, 29 atoms in the primitive cell, 9.00 Å³ per atom, 3.44 g/cm³", "Neighbours: Mg1, Mg3 and Mg4 have 6 O at 2.01 to 2.12 Å [MgO₆ octahedron, angles 80 to 97°]. Mg2 and Mg5 have 6 O at 1.97 to 2.21 Å [MgO₆ octahedron, uneven bonds, angles 82 to 107°]. H has 1 O at 1.00 Å, and faces 1 O at 1.86 Å (O–H···O 170°). Si1 and Si2 have 4 O at 1.59 to 1.70 Å [SiO₄ tetrahedron, angles 102 to 114°]. O1 and O7 have 1 Si at 1.59 to 1.62 Å and 2 Mg at 1.97 to 2.03 Å. O2, O5, O6 and O8 have 1 Si at 1.64 Å and 3 Mg at 1.99 to 2.21 Å. O3 has 1 H at 1.00 Å and 4 Mg at 2.05 to 2.13 Å. O4 has 2 Si at 1.69 and 1.70 Å (121° apart) and 1 Mg at 2.07 Å. The shortest Mg–Mg distance is 2.79 Å, Si–Si 2.95 Å and Mg–Si 3.11 Å.", "DFT ends in this structure both from the starting structure and from a learned potential's guess.", "Formation energy: −2.954 eV per atom, from hcp Mg (space group P6_3/mmc), H₂ molecules, Si (space group Fd-3m) and O₂ molecules.", "Magnetism: no moments survive from a start with parallel spins.", "Band gap (LDA): 4.68 eV, direct, at Γ."]}, "run_times": {"this_calculation": ["The learned potential PET-MAD, first guess at the structure, which DFT may not use (29 atoms): 25 s on 4 vCPUs (AMD EPYC).", "LDA single point, 2 runs (29 atoms, 36 k-points, spin-polarised): 17 to 18 s each on 4 vCPUs (AMD EPYC).", "LDA single point (29 atoms, 168 k-points): 18 s on 16 vCPUs (AMD EPYC).", "LDA relaxation (29 atoms, 36 k-points, 6 steps): 7 s on 16 vCPUs (AMD EPYC).", "LDA relaxation (29 atoms, 24 k-points, 6 steps): 11 s on 4 vCPUs (AMD EPYC).", "LDA single point with band energies (29 atoms, 36 k-points, bands at 64 k-points): 15 s on 16 vCPUs (AMD EPYC).", "LDA single point with band energies (29 atoms, 36 k-points, bands at 21 k-points): 21 s on 4 vCPUs (Intel Xeon).", "Together these used 17 vCPU-minutes."]}}